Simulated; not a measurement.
{"property": "core-level binding energies and their shifts (XPS)", "surface": "bare Ru(0001)", "species": "NEt3 (triethylamine), adsorbed whole. Its N is bonded to 1 Ru of the surface; 1 of its H is bonded to 1 Ru of the surface.", "structure_from": "r²SCAN+rVV10 in our DFT code relaxed it, after a search with a learned potential. It's the lowest structure found in which the adsorbate stays whole, and its reactions, which may lead lower, weren't searched for. In that functional it lies at -1.55 eV from the clean slab and the free adsorbate.", "series": ["Core levels after adsorption of NEt3 on the close-packed faces of bare metals, changing the metal", "Core levels after adsorption of NEt3 on the metals, nitrides and oxides that meet in selective deposition, changing the surface", "Core levels after adsorption of NEt3 on Ru(0001), changing how the surface is ended"], "slab": "The slab was cut from the bulk crystal, with 4 atomic layers. The lowest 2 are held at the bulk's places. Here its cell has 64 Ru, 6 C, N and 15 H in all, on 1.01 nm², which makes 0.99 of the added species per nm².", "definition": "A binding energy is the energy that takes one electron out of that atom's core shell, with the other electrons relaxed and the nuclei held, as in the main line of an X-ray photoelectron spectrum (XPS). It counts from the Fermi level. For a shift from a gas, the clean face's work function is added. A shift is this line less the other, so that a positive one is a higher binding energy. Its initial-state part is the change in the depth of the shell's Kohn–Sham level without a hole, and its final-state part is the rest, which is negative where the hole is better screened. Satellites, multiplets and vibrations are left out.", "method": "Plane-wave PAW DFT in VASP 6.6.1, in r²SCAN, RPBE and PBEsol, all on that one structure, with a cutoff of 450 eV, real-space projectors, Gaussian smearing of 0.15 eV, a shifted 3×3 mesh, and the Coulomb kernel cut off across the vacuum. The PAW files are Ru, C, N_GW and H. Each energy is the difference of two self-consistent total energies, with and without the hole (ΔSCF). The hole is spherical and has no spin, and the rest of the core is frozen. The runs have no spin. The electron goes to the Fermi level. Our own classical correction, for a charge and its mirror image with the calculated dipole, takes out the repulsion of the hole's periodic images. Charges are Bader's, from critic2, and count the hole's own. They're only a rough guide to a shift, since a hole makes its atom's basin swell, and the border between two atoms of one element moves easily. So a species' gain of Bader electrons overstates what the hole draws from the slab, most of all where its atom is bonded to the surface. A bond here is a distance within about 0.4 Å of the sum of two covalent radii.", "scale": "The calculation gives only differences, so each functional is made to match one measured line of each element, which no shift depends on: N 1s at 405.52 eV in NH3 gas (as given by Jana and Herbert, 2023); C 1s at 290.84 eV in CH4 gas (as given by Wang and Chong, 2025); Ru 3d5/2 at 280 eV from the Fermi level in ruthenium (as given by the X-Ray Data Booklet).", "known_errors": "Our lab check was on faces of metals, clean and with atoms or small molecules. r²SCAN missed 19 measured shifts of the substrate's own top atoms by 0.07 eV on average, or 20% of their mean size (RPBE by 0.06 eV and PBEsol by 0.06 eV), and by 0.1 at most, and had the right sign in 15 of the 15 of 0.2 eV or more. It missed 34 binding energies by 0.20 eV on average, or 0.05% (RPBE by 0.26 eV and PBEsol by 0.27 eV), and by 0.7 at most. In a change of those from one species or surface to another it missed by 0.29 eV, or 23% of the changes' mean size. That met our own marks. It had no case like this one, with such a species on this sort of substrate, so these values' errors may be larger. On the molecules by which we chose the PAW files, r²SCAN's shifts differed on average from those of all-electron PySCF, whose whole core relaxes, by 0.04 eV for N (1%; 8 molecules; 0.02 eV in the final-state part alone), 0.05 eV for C (1%; 10 molecules; 0.03 eV in the final-state part alone) and 0.34 eV for Ru (5%; 3 molecules; 0.07 eV in the final-state part alone). In tests on Al, Cu or Ru, a line moved by 0.02 eV on average and 0.07 at most with the holes twice as far apart, at the same coverage (6 holes, in PBEsol); by 0.01 eV on average and 0.02 at most with a finer k-mesh (6 holes, in PBEsol); by 0.04 eV on average and 0.14 at most with a cutoff of 600 eV and exact projectors (6 holes, in r²SCAN). At the top of a tall species the holes' distance moved one by 0.11 eV. No thicker slab of a metal was tested. No shift of a surface species from a free molecule was checked against measurements, and such a one also has the error of the face's vacuum level. The lines are for this coverage, and include the field of the species in the other cells. In three PBEsol tests outside metals, a quarter of the coverage moved a line by 0.14 to 0.37 eV, or 14 to 27% of the species' change to the vacuum level. A line also depends on its structure: bonds 0.02 Å shorter moved one molecule's Hf 4f by 0.22 eV.", "substrate": {"about": "Its own lines are of a hole in a supercell of 96 atoms of the bulk crystal, at the slab's calculated lattice. The scales' crystals have lattices of their own, so even a pure metal's line can differ a little from the one that sets its scale.", "binding_energy_eV": {"Ru 3d5/2": {"r²SCAN": 279.99, "RPBE": 280.0, "PBEsol": 279.99}}, "clean_face's_work_function_eV": {"r²SCAN": 5.05, "RPBE": 4.87, "PBEsol": 5.17}, "work_function_with_the_species_in_r²SCAN_eV": 3.44}, "lines": [{"line": "N 1s", "atom": "N1", "which_is": "N in NEt3, bonded to 3 C, and to Ru of the surface", "atoms_like_it_with_itself": 1, "bond_lengths_ang": {"C": [1.49, 1.49, 1.49], "surface Ru": [2.38]}, "height_over_the_clean_face's_outermost_heavy_atom_ang": 2.5, "binding_energy_eV": {"r²SCAN": 399.89, "RPBE": 399.89, "PBEsol": 399.96}, "shifts": [{"from": "free NEt3's N bonded to 3 C", "eV": {"r²SCAN": 0.77, "RPBE": 0.61, "PBEsol": 0.8}, "initial-state_part_in_r²SCAN_eV": 3.3, "final-state_part_in_r²SCAN_eV": -2.53}], "in_r²SCAN": {"bader_charge_without_and_with_the_hole_e": [-1.04, -1.1], "species'_gain_of_bader_electrons_with_the_hole": 0.45, "correction_for_the_hole's_images_already_included_eV": -0.04}}, {"line": "C 1s", "atom": "C2", "which_is": "C in NEt3, bonded to 2 H, N and C", "atoms_like_it_with_itself": 3, "bond_lengths_ang": {"H": [1.1, 1.1], "N": [1.49], "C": [1.51]}, "height_over_the_clean_face's_outermost_heavy_atom_ang": 2.9, "binding_energy_eV": {"r²SCAN": 285.76, "RPBE": 285.71, "PBEsol": 285.66}, "shifts": [{"from": "free NEt3's C bonded to 2 H, N and C", "eV": {"r²SCAN": -0.24, "RPBE": -0.41, "PBEsol": -0.26}, "initial-state_part_in_r²SCAN_eV": 2.13, "final-state_part_in_r²SCAN_eV": -2.37}], "in_r²SCAN": {"bader_charge_without_and_with_the_hole_e": [0.32, -0.78], "species'_gain_of_bader_electrons_with_the_hole": 0.46, "range_of_the_like_atoms'_initial-state_shifts_from_this_one_eV": [-0.05, 0.0], "correction_for_the_hole's_images_already_included_eV": -0.04}}, {"line": "C 1s", "atom": "C3", "which_is": "C in NEt3, bonded to 3 H and C", "atoms_like_it_with_itself": 3, "bond_lengths_ang": {"H": [1.09, 1.09, 1.09], "C": [1.52]}, "height_over_the_clean_face's_outermost_heavy_atom_ang": 4.3, "doubt": "With a hole in every cell the work function is under 2 eV, so the species probably draws too many electrons. In one such test, putting the holes twice as far apart cut those by 30%, and the line by 0.11 eV. The hole draws much of an electron from the slab, although it lies over 4 Å above the surface. That state may be weak in a spectrum, whose main line would then lie higher.", "binding_energy_eV": {"r²SCAN": 285.58, "RPBE": 285.58, "PBEsol": 285.47}, "shifts": [{"from": "free NEt3's C bonded to 3 H and C", "eV": {"r²SCAN": 0.27, "RPBE": 0.12, "PBEsol": 0.25}, "initial-state_part_in_r²SCAN_eV": 1.97, "final-state_part_in_r²SCAN_eV": -1.7}], "in_r²SCAN": {"bader_charge_without_and_with_the_hole_e": [0.0, -1.1], "species'_gain_of_bader_electrons_with_the_hole": 0.45, "range_of_the_like_atoms'_initial-state_shifts_from_this_one_eV": [-0.02, 0.15], "correction_for_the_hole's_images_already_included_eV": -0.16}}, {"line": "Ru 3d5/2", "atom": "Ru4", "which_is": "surface Ru bonded to 9 Ru, and to N of the species", "atoms_like_it_with_itself": 1, "bond_lengths_ang": {"Ru": "2.64 to 2.73", "species N": [2.38]}, "height_over_the_clean_face's_outermost_heavy_atom_ang": 0.1, "binding_energy_eV": {"r²SCAN": 279.75, "RPBE": 279.75, "PBEsol": 279.79}, "shifts": [{"from": "the substrate's own line", "eV": {"r²SCAN": -0.24, "RPBE": -0.24, "PBEsol": -0.2}, "initial-state_part_in_r²SCAN_eV": -0.19, "final-state_part_in_r²SCAN_eV": -0.05}], "in_r²SCAN": {"bader_charge_without_and_with_the_hole_e": [0.08, -0.2], "correction_for_the_hole's_images_already_included_eV": 0.0}}, {"line": "Ru 3d5/2", "atom": "Ru5", "which_is": "surface Ru bonded to H and 9 Ru", "atoms_like_it_with_itself": 1, "bond_lengths_ang": {"H": [2.04], "Ru": "2.57 to 2.73"}, "height_over_the_clean_face's_outermost_heavy_atom_ang": 0.0, "binding_energy_eV": {"r²SCAN": 279.66, "RPBE": 279.66, "PBEsol": 279.69}, "shifts": [{"from": "the substrate's own line", "eV": {"r²SCAN": -0.34, "RPBE": -0.34, "PBEsol": -0.3}, "initial-state_part_in_r²SCAN_eV": -0.28, "final-state_part_in_r²SCAN_eV": -0.06}], "in_r²SCAN": {"bader_charge_without_and_with_the_hole_e": [-0.02, -0.29], "correction_for_the_hole's_images_already_included_eV": 0.0}}], "agreement_of_the_functionals": {"shifts_whose_sign_they_agree_on": 5, "shifts_whose_sign_they_disagree_on": 0, "their_mean_span": "0.12 eV, or 32% of the shifts' mean size"}, "clean_face's_top_atoms'_binding_energies_in_r²SCAN_eV": ["Ru bonded to 9 Ru, 0.0 Å deep: 279.65", "Ru bonded to 12 Ru, 2.0 Å deep: 280.16"], "structure": {"about": "In Å, with z along the outward normal. The atoms with lines are numbered, and the rest of the species and the slab's nearest atoms follow.", "cell_ang": [[10.788, 0.0, 0.0], [-5.394, 9.343, 0.0], [0.0, 0.0, 22.0]], "atoms": ["N1 0.00 0.00 0.00", "C2 1.28 -0.60 0.47", "C3 0.11 1.82 1.83", "Ru4 -0.11 -0.10 -2.38", "Ru5 1.25 -2.45 -2.47", "C -2.46 -0.02 0.63", "C -1.12 -0.71 0.68", "C 0.01 1.45 0.35", "C 1.35 -2.11 0.40", "H -2.52 0.85 1.29", "H -3.25 -0.72 0.90", "H -2.70 0.37 -0.38", "H -0.84 -0.89 1.73", "H -1.21 -1.70 0.20", "H -0.89 1.90 -0.08", "H 0.87 1.89 -0.18", "H -0.66 1.35 2.43", "H -0.04 2.90 1.90", "H 1.08 1.60 2.26", "H 1.46 -0.29 1.50", "H 2.09 -0.14 -0.14", "H 2.39 -2.44 0.37", "H 0.81 -2.53 -0.48", "H 0.85 -2.59 1.25", "Ru -2.82 -0.10 -2.47", "Ru 1.26 2.26 -2.48", "Ru 2.62 -0.08 -2.48", "Ru -1.47 2.27 -2.49", "Ru 1.24 -4.00 -4.52", "Ru -0.11 -1.65 -4.51", "Ru 2.59 -1.65 -4.53", "Ru -1.45 0.68 -4.51", "Ru 1.23 0.68 -4.52", "Ru 2.60 -4.78 -2.48", "Ru -0.12 -4.78 -2.48", "Ru 3.95 -2.43 -2.48", "Ru -1.48 -2.46 -2.48", "Ru 1.23 -7.09 -2.48", "Ru 5.27 -0.10 -2.47"]}, "run_times": ["the ground state of a slab in VASP, in PBEsol and then RPBE and then r²SCAN (86 atoms): 1,454 s on 16 vCPUs (Intel Xeon).", "a core hole of a slab in VASP, in PBEsol and then RPBE and then r²SCAN, 5 runs (86 atoms): 1,404 to 2,272 s each on 16 vCPUs (AMD EPYC, Intel Xeon)."]}